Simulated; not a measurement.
{"formula": "BaSrAg3", "space_group": "Cmcm", "property": "surface energy and work function", "of": {"face": "(0 2 1)", "termination": "BaAg, with Ag at 0.90 Å beneath it as cut"}, "method": {"name": "r²SCAN on a slab", "program": "dft", "known_error": "In our r²SCAN tests, work functions were 0.2 eV too low on average and up to 0.7 (37 faces of 16 crystals), and five elements' mean surface energies within 21% of measurement; compounds' are untested."}, "notes": ["The surface stress is rough: in our test on one face of a metal, it went from 0.8 to 1.9 N/m with the mesh and the thickness.", "The cut breaks 17.8 Ba–Ag (3.54 to 3.69 Å), 5.9 Sr–Ag (3.36 Å), 4.5 Ag–Ag (2.79 to 2.85 Å) and 3.0 Sr–Sr (4.20 Å) bonds per nm², for the two new faces together.", "The slab is bare and stoichiometric. A learned potential (PET-OMat) chose its cut and starting positions, from which r²SCAN relaxed it. A reconstruction may have been missed, and no other thickness was tried."], "structure": {"cell": {"a": 4.395, "b": 29.095, "c": 4.79}, "sites": [["Ba", "4c", 0, 0.0726, 0.25], ["Sr", "4c", 0, 0.7958, 0.25], ["Ag", "4c", 0, 0.379, 0.25], ["Ag", "4c", 0, 0.4754, 0.25], ["Ag", "4c", 0, 0.6743, 0.25]], "relaxed_in": "r²SCAN", "starting_structure": "a calculated one from the Alexandria database", "slab": {"atoms": 30, "thickness_A": 13.6, "surface_cell": {"a": 4.39, "b": 15.47, "gamma": 98.2}}}, "values": {"surface_energy_J_per_m2": 0.71, "work_function_eV": 2.73, "tensile_surface_stress_averaged_over_directions_N_per_m": 0.1, "outer_atoms_move_out_from_slab_middle_A": {"Ba": -0.25, "Ag": -0.29}}, "ground_state": {"method": "r²SCAN", "program": "dft", "energy_above_hull_meV_per_atom": 7, "magnetic_order": "none"}, "notes_on_the_results": {"notes": ["Another cut of this face gives 0.68 J/m²."]}, "run_times": {"this_property": ["The learned potential PET-OMat, first guess at the structure, which DFT may not use (10 atoms): 11 s on 4 vCPUs (Intel Xeon).", "The learned potential PET-OMat, screening and relaxations of candidate slabs, 3 runs (at most 112 atoms): from 25 s (1 face) to 2.9 min (14 faces) on 16 vCPUs (Intel Xeon), summing to 4.3 min.", "r²SCAN relaxation in a fixed cell, 4 runs (cell with vacuum): from 10 s (10 atoms, 72 k-points, 3 steps) to 55 s (30 atoms, 27 k-points, 4 steps) on 16 vCPUs (AMD EPYC), summing to 2.7 min.", "r²SCAN single point (10 atoms, 156 k-points, cell with vacuum): 47 s on 4 vCPUs (AMD EPYC).", "r²SCAN single point, 6 runs: from 14 s (10 atoms, 728 k-points) to 79 s (30 atoms, 52 k-points, cell with vacuum) on 16 vCPUs (AMD EPYC), summing to 4.9 min.", "Together these used 3.2 vCPU-hours.", "These runs were for 4 cuts of its faces together."]}}